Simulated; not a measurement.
{"film": "amorphous In–Ga–Zn oxide (In:Ga:Zn = 1:1:4)", "defect": "none", "method": "Plane-wave PAW DFT in VASP 6.6.1, with the potentials In_d, Ga_d_GW, Zn, O and H, at 450 eV, in a periodic amorphous cell of about 72 metal atoms, made self-consistent at the one k-point (¼, ¼, ¼). Each run begins with a rough one in PBEsol, which in a charged cell gives a BRMIX warning, as it starts from neutral atoms. Every run is a single point at a structure that r²SCAN relaxed in our DFT code, in a cell that a learned potential had quenched. r²SCAN and LAK are meta-GGAs, and HSE06 is a screened hybrid. A shift is a core electron's binding energy, as XPS sees it, less its element's mean in the perfect cell. An initial-state shift has no hole, and is that of the depth of r²SCAN's 1s level, for the metals too. A shift with the hole comes from the cost in total energy of taking an electron from one atom's O 1s, In 3d, Ga 2p or Zn 2p shell and out of the cell, while the valence electrons relax, without spin, and the atoms and the other core electrons are held. That cost less the 1s level's depth is set against its mean over eight O, or two atoms of that metal, drawn at random from the perfect cell, and the difference is added to the initial-state shift. So a cell's drawn atoms of one element have the same mean shift in every method, and the methods' agreement on the metals is partly by construction. The crystals were relaxed in r²SCAN in VASP, and then run likewise. In, Ga and Zn count as bonded to O within 2.65, 2.35 and 2.5 Å, and to H within 2.45, 2.2 and 2.25, and H to O within 1.3.", "film's_making": "The film is modelled by 6 cubic, periodic and stoichiometric cells of 156 atoms, with no surface and no hydrogen of their own. A learned potential cooled each from a melt, at 10 K/ps from 1,900 to 700 K, at no pressure. 2 more of this film's cells were dropped for beginning to crystallise. r²SCAN relaxed the cells to zero pressure, though a cube keeps a shear stress of about 1 GPa, and aged them: it put a vacancy (neutral, and +2) or a proton at each O, or a hydride beside each metal atom, relaxed, undid that and relaxed again, and kept any form that was over 0.04 eV lower with no O–O or metal–metal bond. A wider search can still find lower ones. A sputtered or ALD film isn't made so, and its structure may differ.", "known_errors": "An initial-state shift can have the wrong sign beside a defect: in our first 450 or so defects, r²SCAN's hole added 0.4 to 1.0 eV at a hydroxyl, and took 0.3 to 1.0 eV from a metal with trapped electrons, 0.2 ± 0.1 from a hydride's metal and 0.1 ± 0.2 from an O beside a vacancy. Beside a charged defect that was alone, with no free carriers, the shifts would be roughly 0.2 eV higher for each positive charge and lower for each negative one, which can be 100% of them, and that isn't added. The few drawn atoms leave the zero of the shifts with a hole unsure by about 0.04 eV, or 8% of a shift of 0.5 eV. In five defects' cells, a cutoff of 600 eV or four k-points moved r²SCAN's shifts by at most 0.01 eV, or 2% of their mean size. Between gases, such shifts were within about 5% of those of PySCF with all electrons, though each metal had only two or three gases. No larger cell was tried, and no second code has repeated a film.", "lab_check": "Against hydroxyls' measured O 1s shifts in eight crystalline hydroxides and oxyhydroxides, r²SCAN's were 14% (0.16 eV) off on average, mostly too small, which passes our bar of 25%. LAK's and HSE06's were 12% off. In amorphous InGaZnO₄, ZnGa₂O₄ and ZnAl₂O₄, seven separations of O 1s from a metal's line, less the same in that metal's own oxide, were 92% (0.23 eV) off in r²SCAN, which misses that bar, though the sources themselves scatter by 0.1 to 0.3 eV. The shifts of metal–metal bonds in GaSe and InSe had the right sign and were 33% too small, but are too few for a test. No shift at a vacancy or a hydride was checked.", "summary_of": "XPS shifts", "density_g/cm³": 5.7, "cells": 6, "the Ga 2p shift of an atom drawn at random, with the hole, in eV": {"values": 12, "mean": {"r²SCAN": 0.0, "LAK": 0.0, "HSE06": 0.0}, "standard_deviation": {"r²SCAN": 0.25, "LAK": 0.26, "HSE06": 0.26}, "least": {"r²SCAN": -0.4, "LAK": -0.41, "HSE06": -0.42}, "most": {"r²SCAN": 0.45, "LAK": 0.47, "HSE06": 0.47}}, "the In 3d shift of an atom drawn at random, with the hole, in eV": {"values": 12, "mean": {"r²SCAN": -0.05, "LAK": -0.05, "HSE06": -0.05}, "standard_deviation": {"r²SCAN": 0.2, "LAK": 0.22, "HSE06": 0.21}, "least": {"r²SCAN": -0.31, "LAK": -0.34, "HSE06": -0.32}, "most": {"r²SCAN": 0.35, "LAK": 0.39, "HSE06": 0.36}, "mean_by_the_atom's_neighbours,_or_for_a_hydroxyl's_H_by_its_O's": {"5 O (9 values)": {"r²SCAN": -0.03, "LAK": -0.03, "HSE06": -0.03}, "6 O (3 values)": {"r²SCAN": -0.09, "LAK": -0.09, "HSE06": -0.09}}}, "the O 1s shift of an atom drawn at random, with the hole, in eV": {"values": 48, "mean": {"r²SCAN": -0.03, "LAK": -0.03, "HSE06": -0.03}, "standard_deviation": {"r²SCAN": 0.33, "LAK": 0.34, "HSE06": 0.35}, "least": {"r²SCAN": -0.64, "LAK": -0.66, "HSE06": -0.67}, "most": {"r²SCAN": 0.82, "LAK": 0.85, "HSE06": 0.86}, "mean_by_the_atom's_neighbours,_or_for_a_hydroxyl's_H_by_its_O's": {"Ga2Zn (3 values)": {"r²SCAN": 0.47, "LAK": 0.49, "HSE06": 0.48}, "GaZn2 (11 values)": {"r²SCAN": -0.09, "LAK": -0.08, "HSE06": -0.1}, "GaZn3 (4 values)": {"r²SCAN": 0.14, "LAK": 0.11, "HSE06": 0.13}, "In2Zn2 (3 values)": {"r²SCAN": -0.21, "LAK": -0.21, "HSE06": -0.2}, "InGa2Zn (3 values)": {"r²SCAN": 0.29, "LAK": 0.3, "HSE06": 0.31}, "InGaZn (6 values)": {"r²SCAN": -0.08, "LAK": -0.06, "HSE06": -0.07}, "InGaZn2 (4 values)": {"r²SCAN": 0.17, "LAK": 0.17, "HSE06": 0.2}, "InZn3 (4 values)": {"r²SCAN": -0.02, "LAK": -0.03, "HSE06": -0.03}, "Zn4 (4 values)": {"r²SCAN": -0.22, "LAK": -0.25, "HSE06": -0.25}}}, "the Zn 2p shift of an atom drawn at random, with the hole, in eV": {"values": 12, "mean": {"r²SCAN": 0.0, "LAK": 0.0, "HSE06": 0.0}, "standard_deviation": {"r²SCAN": 0.25, "LAK": 0.27, "HSE06": 0.26}, "least": {"r²SCAN": -0.55, "LAK": -0.54, "HSE06": -0.58}, "most": {"r²SCAN": 0.43, "LAK": 0.47, "HSE06": 0.42}, "mean_by_the_atom's_neighbours,_or_for_a_hydroxyl's_H_by_its_O's": {"4 O (9 values)": {"r²SCAN": 0.01, "LAK": 0.0, "HSE06": 0.01}, "5 O (3 values)": {"r²SCAN": -0.02, "LAK": 0.01, "HSE06": -0.03}}}, "the binding energy of O 1s less Ga 2p's, less the same in crystalline β-Ga₂O₃, in eV": {"values": 6, "mean": {"r²SCAN": -0.22, "LAK": -0.21, "HSE06": -0.24}, "standard_deviation": {"r²SCAN": 0.11, "LAK": 0.13, "HSE06": 0.12}, "least": {"r²SCAN": -0.42, "LAK": -0.44, "HSE06": -0.45}, "most": {"r²SCAN": -0.14, "LAK": -0.11, "HSE06": -0.14}}, "the binding energy of O 1s less In 3d's, less the same in crystalline In₂O₃, in eV": {"values": 6, "mean": {"r²SCAN": 0.14, "LAK": 0.12, "HSE06": 0.09}, "standard_deviation": {"r²SCAN": 0.06, "LAK": 0.07, "HSE06": 0.05}, "least": {"r²SCAN": 0.05, "LAK": 0.03, "HSE06": 0.01}, "most": {"r²SCAN": 0.2, "LAK": 0.19, "HSE06": 0.15}}, "the binding energy of O 1s less Zn 2p's, less the same in crystalline ZnO, in eV": {"values": 6, "mean": {"r²SCAN": -0.28, "LAK": -0.28, "HSE06": -0.26}, "standard_deviation": {"r²SCAN": 0.08, "LAK": 0.1, "HSE06": 0.1}, "least": {"r²SCAN": -0.37, "LAK": -0.39, "HSE06": -0.37}, "most": {"r²SCAN": -0.15, "LAK": -0.13, "HSE06": -0.12}}}